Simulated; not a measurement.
{"formula": "NiIr3Zn4", "space_group": "I4/mmm", "property": "Mössbauer parameters", "of": {"nucleus": "193Ir"}, "method": {"name": "r²SCAN", "program": "dft", "known_error": "These runs use's own PAW data, which differ from the ground state's."}, "notes": ["Spin–orbit coupling is left out, which can move the gradients at and beside Ir. In our tests it moved some heavy elements' by next to nothing, and Bi's in Bi₂Se₃ by over half."], "caution": "Some of these results are doubtful; see the notes after them.", "structure": {"cell": {"a": 4.207, "c": 11.867}, "sites": [["Ni", "2a", 0, 0, 0], ["Ir", "2b", 0, 0, 0.5], ["Ir", "4e", 0, 0, 0.2503], ["Zn", "8g", 0, 0.5, 0.1225]], "relaxed_in": "r²SCAN", "starting_structure": "a calculated one from the Alexandria database"}, "values": {"sites": {"Ir1": {"isomer_shift_mm_per_s": -0.9, "quadrupole_splitting_mm_per_s": -0.88, "Vzz_1e21_V_per_m2": -5.68, "asymmetry": 0, "Vzz_axis": "along c"}, "Ir2": {"isomer_shift_mm_per_s": -1.09, "quadrupole_splitting_mm_per_s": 0.43, "Vzz_1e21_V_per_m2": 2.79, "asymmetry": 0, "Vzz_axis": "along c"}}, "mean_isomer_shift_mm_per_s": -1.03}, "ground_state": {"method": "r²SCAN", "program": "dft", "energy_above_hull_meV_per_atom": 38, "magnetic_order": "none"}, "notes_on_the_results": {"notes": ["The parameters are for atoms at rest. Velocities are for the γ ray of 73 keV. The splitting has the sign of eQVzz, for the ground level's tabulated quadrupole moment Q of +751 mb (Stone, IAEA, INDC(NDS)-0833, 2021). A site's number counts its element's sites in the structure's order.", "At Ir2, a coarser mesh of k-points changes the quadrupole splitting by 0.04 mm/s.", "By Löwdin's projections in the DFT code, Ir1's d orbitals hold 8.54 electrons, and dxy + dx²−y² − (dxz + dyz)/2 − dz² is +0.07, with z along the axis of Vzz; Ir2's d orbitals hold 8.47 electrons, and dxy + dx²−y² − (dxz + dyz)/2 − dz² is −0.03, with z along the axis of Vzz. These counts move charge from anions to cations, so they compare only between sites with like neighbours, and to about 0.03 electron. A positive imbalance makes Vzz more positive, but uneven p orbitals, which aren't counted, often outweigh it.", "The isomer shift is against Ir metal, from the density at the nucleus by a straight line that is fitted to the measured shifts of 7 sites. So few sites make the known error itself unsure, and five of them are complex ions, which we calculated in salts of our own choice."]}, "run_times": {"this_property": ["r²SCAN single point with electric field gradients (8 atoms, 4,000 k-points): 98 s on 4 vCPUs (Intel Xeon).", "r²SCAN single point with electric field gradients on a coarser k-mesh as a check (8 atoms, 1,944 k-points): 41 s on 4 vCPUs (Intel Xeon).", "r²SCAN single point (8 atoms, 864 k-points): 25 s on 4 vCPUs (AMD EPYC).", "Together these used 11 vCPU-minutes."]}}